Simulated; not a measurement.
{"film": "amorphous In–Ga–Zn oxide (In:Ga:Zn = 5:1:6)", "defect": "an oxygen vacancy", "method": "Plane-wave PAW DFT in VASP 6.6.1, with the potentials In_d, Ga_d_GW, Zn, O and H, at 450 eV, in a periodic amorphous cell of about 72 metal atoms, made self-consistent at the one k-point (¼, ¼, ¼). Each run begins with a rough one in PBEsol, which in a charged cell gives a BRMIX warning, as it starts from neutral atoms. Every run is a single point at a structure that r²SCAN relaxed in our DFT code, in a cell that a learned potential had quenched. A defect's structure is a minimum from a search about one site. It needn't be the lowest there, nor its charge the stable one. The cell has one defect for about 100 O, and a uniform background cancels any charge. Its O are matched to the perfect film's by the least movement, which also names any vacant site, and a distance from the defect is from the nearest of that site and its H. The O K edge is the absorption of X-rays by one O's 1s electron, in the dipole approximation, as the mean of three polarisations. The cell is made self-consistent, without spin, with a whole 1s electron or half of one taken from that O and from the cell, in the meta-GGA r²SCAN or LAK. With that density held, the empty levels are found at four special k-points. A line's energy is its level, plus the cost in total energy of the whole hole in the same functional, plus one constant for each method, which puts crystalline ZnO's highest peak at 537.6 eV, the median of seven published spectra, which span 1.1 eV. Lines are Gaussians, 1 eV wide at half height, and there are no vibrations or excitations of a second electron. Everything is for 528 to 548 eV. The edge is where the cross-section first reaches 0.25 Mb, the mean energy is weighted by it, and a peak is a maximum that stands out by 3% of the highest. An initial-state shift is the depth of r²SCAN's 1s level with no hole, less the mean in the perfect cell. For that, the levels of the half of the atoms that lie furthest from the defect are aligned with the perfect cell's. The O is the hydroxyl's, or at a vacancy the one within 4 Å whose level the vacancy changes most, up or down. It's compared with the O at the same site of the perfect film. A film's spectrum would be the mean over all its O. The initial-state shifts aren't corrected for the charged defect's periodic images or background. In, Ga and Zn count as bonded to O within 2.65, 2.35 and 2.5 Å, and to H within 2.45, 2.2 and 2.25, and H to O within 1.3.", "film's_making": "The film is modelled by 7 cubic, periodic and stoichiometric cells of 162 atoms, with no surface and no hydrogen of their own. A learned potential cooled each from a melt, at 10 K/ps from 1,900 to 700 K, at no pressure. 1 more of this film's cells was dropped for beginning to crystallise. r²SCAN relaxed the cells to zero pressure, though a cube keeps a shear stress of about 1 GPa, and aged them: it put a vacancy (neutral, and +2) or a proton at each O, or a hydride beside each metal atom, relaxed, undid that and relaxed again, and kept any form that was over 0.04 eV lower with no O–O or metal–metal bond. A wider search can still find lower ones. A sputtered or ALD film isn't made so, and its structure may differ.", "known_errors": "At three sites in r²SCAN with a whole hole, a 3×3×3 mesh in place of the four k-points changed the cross-section by 1% on average, and moved the edge and peaks by at most 0.1 eV, though a faint peak can come or go. No larger cell was tried, and no second code has repeated a spectrum.", "lab_check": "Six measured peaks of crystalline β-Ga₂O₃, In₂O₃ and Mg(OH)₂ were compared with our nearest ones. On the scale that we had fixed beforehand, from the highest peaks of ZnO and MgO, r²SCAN's with a whole hole were 1.0 eV off on average, or 30% of the peaks' spacing, which misses our bar of 15%. That matched different peaks of MgO, so after seeing the spectra we set the scale here on ZnO alone. On it the miss is 0.5 eV (15%) with a whole hole in either functional, which is no fresh test. Half a hole does as well on the oxides, but gives no separate first peak in the hydroxide. The heights weren't checked, and we found no measured spectrum of a film like these or of a defect.", "series": "O K edges: oxygen vacancies in amorphous In–Ga–Zn oxide (In:Ga:Zn = 5:1:6)", "cell": {"name": "cell 6, site 133", "atoms_with_no_defect": "In30 Ga6 Zn36 O90", "side_Å": 12.75, "film's_density_g/cm³": 6.14}, "charge": "+2", "metals_about_the_vacant_site_in_the_perfect_film": "In3", "atoms_within_4_Å_of_the_defect_or_described_below,_by_their_numbers_in_this_cell,_xyz_in_Å": "the vacant site: 0.00 0.00 0.00; In 20: -0.59 0.40 2.02; O 136: -0.44 2.16 0.57; In 28: 0.21 -2.32 -0.04; In 3: 1.59 1.79 0.10; O 114: 0.89 -1.39 -1.89; O 127: -1.67 -1.76 -0.69; O 87: 1.50 0.90 2.06; O 75: 0.84 2.03 -1.93; O 72: 2.93 0.19 -0.21; In 16: -1.27 2.34 -1.32; O 133: -2.57 0.42 1.54; O 76: -2.20 0.57 -2.01; In 6: -1.03 -1.08 -2.79; O 110: 1.76 -2.34 1.38; In 9: -3.28 -0.32 -0.31; Zn 38: 1.48 0.39 -2.97; O 108: -0.14 -1.23 3.33; In 4: 3.27 -0.49 1.74; O 119: -1.06 -3.51 1.49", "about_this_form": ["A wider search in r²SCAN has since found a lower form at this site and charge."], "O": "atom 87", "is": "the most changed O within 4 Å", "neighbours_(and_how_many_O_each_metal_has)": "In at 2.16 Å (5 O), In at 2.16 Å (5 O), In at 2.26 Å (5 O), In at 2.27 Å (6 O)", "from_the_defect_Å": 2.71, "in_the_perfect_film": "In at 2.16 Å (5 O), In at 2.19 Å (6 O), In at 2.25 Å (6 O), In at 2.26 Å (6 O)", "moved_from_there_Å": 0.16, "initial-state_shift_in_r²SCAN_eV": 0.49, "of_which_the_change_from_the_perfect_film_eV": 0.7, "absorption_in_the_perfect_film": {"cross-section_in_Mb_at_every_0.5_eV_from_528_eV": {"r²SCAN, whole hole": "0.00 0.00 0.00 0.00 0.00 0.02 0.06 0.14 0.29 0.51 0.76 0.96 1.06 1.02 0.82 0.67 0.73 0.99 1.14 0.98 0.77 0.70 0.69 0.63 0.54 0.42 0.36 0.32 0.28 0.26 0.23 0.19 0.18 0.18 0.20 0.22 0.25 0.24 0.25 0.28 0.31", "r²SCAN, half a hole": "0.00 0.00 0.00 0.01 0.02 0.06 0.11 0.20 0.33 0.50 0.70 0.92 1.10 1.02 0.78 0.71 0.89 1.17 1.35 1.23 1.01 0.98 0.96 0.90 0.75 0.61 0.53 0.45 0.37 0.31 0.26 0.22 0.21 0.22 0.24 0.26 0.26 0.26 0.29 0.32 0.33", "LAK, whole hole": "0.00 0.00 0.00 0.00 0.01 0.02 0.06 0.14 0.28 0.48 0.71 0.93 1.07 1.03 0.82 0.67 0.74 1.00 1.09 0.90 0.72 0.66 0.66 0.60 0.52 0.41 0.35 0.32 0.29 0.26 0.23 0.20 0.18 0.18 0.19 0.22 0.24 0.24 0.25 0.28 0.31"}, "peaks_in_eV_(and_Mb)": {"r²SCAN, whole hole": "534.1 (1.07), 536.9 (1.14)", "r²SCAN, half a hole": "534.1 (1.11), 537.0 (1.36)", "LAK, whole hole": "534.1 (1.08), 536.8 (1.10)"}, "edge_eV": {"r²SCAN, whole hole": 531.9, "r²SCAN, half a hole": 531.72, "LAK, whole hole": 531.9}, "mean_energy_eV": {"r²SCAN, whole hole": 537.77, "r²SCAN, half a hole": 537.99, "LAK, whole hole": 537.78}}, "absorption_with_the_defect": {"cross-section_in_Mb_at_every_0.5_eV_from_528_eV": {"r²SCAN, whole hole": "0.00 0.00 0.00 0.00 0.05 0.15 0.23 0.32 0.44 0.59 0.73 0.75 0.77 0.84 0.77 0.61 0.57 0.69 0.95 1.05 0.88 0.68 0.61 0.62 0.60 0.56 0.46 0.37 0.35 0.32 0.28 0.25 0.22 0.22 0.23 0.25 0.27 0.28 0.29 0.30 0.31", "r²SCAN, half a hole": "0.00 0.00 0.00 0.03 0.11 0.23 0.33 0.39 0.48 0.63 0.72 0.76 0.86 0.94 0.79 0.62 0.62 0.85 1.17 1.24 1.02 0.85 0.82 0.81 0.83 0.74 0.59 0.52 0.46 0.40 0.33 0.28 0.27 0.27 0.28 0.30 0.30 0.31 0.31 0.33 0.34", "LAK, whole hole": "0.00 0.00 0.00 0.01 0.07 0.18 0.22 0.31 0.43 0.55 0.66 0.71 0.79 0.86 0.76 0.60 0.56 0.68 0.95 1.01 0.81 0.64 0.59 0.59 0.57 0.53 0.44 0.36 0.34 0.32 0.28 0.25 0.22 0.22 0.23 0.25 0.27 0.27 0.29 0.30 0.31"}, "peaks_in_eV_(and_Mb)": {"r²SCAN, whole hole": "534.6 (0.84), 537.4 (1.06)", "r²SCAN, half a hole": "534.4 (0.94), 537.3 (1.26)", "LAK, whole hole": "534.5 (0.86), 537.3 (1.03)"}, "edge_eV": {"r²SCAN, whole hole": 531.16, "r²SCAN, half a hole": 530.57, "LAK, whole hole": 531.21}, "mean_energy_eV": {"r²SCAN, whole hole": 537.95, "r²SCAN, half a hole": 538.03, "LAK, whole hole": 537.95}}, "change_from_the_perfect_film_eV": {"edge": {"r²SCAN, whole hole": -0.73, "r²SCAN, half a hole": -1.14, "LAK, whole hole": -0.69}, "mean energy": {"r²SCAN, whole hole": 0.17, "r²SCAN, half a hole": 0.04, "LAK, whole hole": 0.17}}, "run_times": ["r²SCAN ground state, with core levels and field gradients, in VASP, 2 runs (161 to 162 atoms): 634 to 869 s each on 16 vCPUs (AMD EPYC, Intel Xeon).", "r²SCAN single point with a core hole, and its absorption at that density, in VASP, 2 runs (161 to 162 atoms): 1,373 to 2,004 s each on 16 vCPUs (AMD EPYC, Intel Xeon).", "r²SCAN single point with half a core hole, and its absorption at that density, in VASP, 2 runs (161 to 162 atoms): 2,278 to 2,284 s each on 16 vCPUs (AMD EPYC).", "LAK single point with a core hole, and its absorption at that density, in VASP, 2 runs (161 to 162 atoms): 2,039 to 2,782 s each on 16 vCPUs (AMD EPYC).", "LAK ground state, with core levels and field gradients, in VASP, 2 runs (161 to 162 atoms): 693 to 962 s each on 16 vCPUs (AMD EPYC)."]}